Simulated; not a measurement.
{"formula": "Sc12Cu6Sn", "space_group": "Im-3", "property": "orbital make-up of the electronic states", "method": {"name": "r²SCAN, with Löwdin's projections of the states", "program": "our DFT code", "known_error": "In our tests on 61 crystals, our DFT code and VASP agreed within 0.05 eV on a centre and 1 point on a share nine times in ten, but another choice of orbitals often changes a share by 10 to 60% of itself, and typically moves a centre by 0.1 eV, or by 0.3 for an early metal's d and 0.7 for a metal's p."}, "notes": ["Our DFT code projects the states on free atoms' orbitals, made orthogonal by Löwdin's method, and our own script averages over energy, so counts and shares are approximate.", "A shell's centre is the mean energy of the middle 80% of its filled states, over all its element's atoms, and its marks are the means around their 10% and 90% points. Its count includes its share of the bonds, so a formally empty shell has one too.", "Energies are from the Fermi level, and states are counted down to −12 eV, or −17 for Sc 3d, Sn 5s and Sn 5p. A shell may have gaps between its marks, so its centre is a mean and needn't be a level. Weight in a distant band can pull a mark far out, and the centre too.", "Densities of states are of both spins, and are converged to about 5%, except beside narrow peaks and in dips. Those at the Fermi level are averaged over about 0.1 eV, so beside a steep edge they take in its tail.", "The rest of the states lies in shells that aren't named, such as most elements' outer s, or in no orbital, as between the atoms. Most metals' empty p shells aren't projected on, so their neighbours' counts and shares take in part of that weight.", "The d shell of Sc is wide enough to take in part of the neighbours' states, so its weight in the filled states and at the Fermi level can be too high.", "These states are calculated without spin–orbit coupling, which would split Sn 5p."], "values": {"filled_shells": {"Sc 3d": {"electrons_per_atom": 1.9, "centre_eV": -1.54, "lower_mark_eV": -4.0, "upper_mark_eV": -0.4}, "Cu 3d": {"electrons_per_atom": 9.6, "centre_eV": -3.82, "lower_mark_eV": -4.4, "upper_mark_eV": -3.2}, "Sn 5s": {"electrons_per_atom": 1.4, "centre_eV": -8.19, "lower_mark_eV": -8.4, "upper_mark_eV": -5.4}, "Sn 5p": {"electrons_per_atom": 3.7, "centre_eV": -2.81, "lower_mark_eV": -4.3, "upper_mark_eV": -1.3}}, "states_at_the_fermi_level_per_eV_per_atom": 0.88, "mean_states_per_eV_per_atom_in_ranges_from_the_fermi_level": {"−1.5 to 0 eV": 0.7, "−0.3 to 0 eV": 0.36, "0 to 0.3 eV": 1.1, "0 to 1.5 eV": 1.33}, "shares_at_the_fermi_level_percent": {"Sc 3d": 75, "Cu 3d": 5, "Sn 5p": 1, "the rest": 20}, "states_at_the_fermi_level_per_eV_per_atom_of_its_element": {"Sc 3d": 1.04, "Cu 3d": 0.13, "Sn 5s": 0.012, "Sn 5p": 0.15}}, "structure": {"cell": {"a": 9.154}, "sites": [["Sc", "24g", 0, 0.1905, 0.295], ["Cu", "12e", 0.1287, 0, 0.5], ["Sn", "2a", 0, 0, 0]], "relaxed_in": "r²SCAN", "starting_structure": "a calculated one from the Alexandria database"}, "ground_state": {"method": "r²SCAN", "program": "our DFT code", "energy_above_hull_meV_per_atom": 44, "magnetic_order": "none"}, "notes_on_the_results": {"notes": ["Within 1.5 eV of the Fermi level the density of states, per eV and atom and averaged over about 0.1 eV, is highest (1.75) at +0.50 eV. Within 1.5 eV of the Fermi level it is lowest (0.18) at −0.25 eV."]}, "run_times": {"this_property": ["Our DFT code, r²SCAN single point with density of states (19 atoms, 6×6×6 k-mesh, 10×10×10 k-mesh for the density of states): 23 s on 16 vCPUs (AMD EPYC)."]}}